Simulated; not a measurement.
{"formula": "CoNb4S8", "space_group": "P6_3/mmc", "property": "phonon spectrum", "method": {"name": "harmonic phonons by finite displacements in r²SCAN", "program": "The DFT code for the forces and phonopy 4.13 for the interpolation, with our own scripts for the force constants and sums", "known_error": "In our tests on crystals that r²SCAN makes magnetic metals, the highest optical frequency at Γ, without any longitudinal shift, was typically 4% from the measured one and at worst 19% (12 crystals), but it gave a stable ferromagnet (hcp Co) a large imaginary mode in two programs."}, "notes": ["The force constants are from frozen waves at 4 distinct wavevectors, on a superlattice that is at least 13 Å across.", "The electrons are smeared by 0.15 eV, which weakens any anomaly that comes from the Fermi surface.", "The sums over the modes are given whether or not the crystal survives to each temperature, and leave out anharmonicity, thermal expansion, the electrons' part and the spins' part.", "The k-points can move a metal's low modes far: in our tests a denser mesh raised one by half in one metal, and made a large imaginary one real in another.", "An instability that the Fermi surface causes between the calculated wavevectors could be missed, as could a weak one to a uniform strain.", "The Debye temperature is that of a Debye spectrum with the same mean frequency, and can lie far from the usual one, which rests on the sound waves.", "The dispersion's lines are in the reciprocal axes of the conventional cell, and run from Γ up to the wave that doubles the primitive cell. A point with * is interpolated, which is least sure for the lowest branches, and can make a real mode imaginary.", "The remaining notes are on the crystal's structure and ground state.", "Without a U, r²SCAN can turn an insulating sulfide or selenide with moments into a metal, as r²SCAN did GaV₄S₈ in our tests, though most such metals had no gap in HSE06 either.", "r²SCAN can give a metal moments that are too large, or that the real one lacks, and can choose the wrong order."], "values": {"has_imaginary_modes": false, "highest_frequency_cm-1": 415, "optical_frequencies_at_gamma_cm-1": [56, 56, 84, 131, 131, 138, 138, 145, 145, 148, 148, 154, 154, 157, 157, 160, 160, 160, 166, 166, 167, 167, 176, 179, 180, 180, 184, 255, 255, 257, 257, 275, 284, 286, 286, 290, 291, 294, 294, 297, 297, 302, 302, 305, 305, 308, 308, 315, 323, 331, 331, 334, 334, 342, 342, 345, 347, 347, 348, 350, 350, 352, 352, 355, 357, 362, 362, 362, 373, 376, 376, 392, 395, 397, 415], "frequencies_at_zone_boundary_cm-1": {"A": [38, 38, 38, 38, 59, 59, 134, 134, 134, 134, 147, 147, 147, 147, 159, 159, 162, 162, 162, 162, 162, 162, 169, 169, 171, 171, 171, 171, 182, 182, 256, 256, 256, 256, 279, 279, 291, 291, 292, 292, 292, 292, 296, 296, 296, 296, 307, 307, 307, 307, 319, 319, 333, 333, 333, 333, 343, 343, 343, 343, 348, 348, 351, 351, 351, 351, 356, 356, 366, 366, 370, 370, 370, 370, 394, 394, 408, 408], "M": [81, 93, 96, 101, 106, 107, 115, 120, 133, 137, 145, 147, 151, 153, 154, 155, 158, 163, 163, 164, 165, 169, 169, 172, 174, 178, 188, 190, 194, 195, 267, 272, 274, 281, 288, 290, 291, 294, 296, 297, 299, 302, 305, 306, 308, 310, 312, 312, 318, 318, 320, 320, 322, 324, 327, 328, 328, 330, 332, 332, 333, 336, 338, 338, 339, 344, 360, 360, 361, 362, 365, 371, 374, 379, 379, 381, 393, 394], "L": [92, 92, 98, 98, 103, 103, 111, 111, 144, 144, 145, 145, 148, 148, 155, 155, 160, 160, 164, 164, 166, 166, 171, 171, 178, 178, 191, 191, 191, 191, 272, 272, 275, 275, 291, 291, 292, 292, 300, 300, 301, 301, 305, 305, 306, 306, 312, 312, 316, 316, 320, 320, 322, 322, 328, 328, 328, 328, 332, 332, 335, 335, 336, 336, 342, 342, 359, 359, 366, 366, 369, 369, 373, 373, 381, 381, 393, 393]}, "dispersion_cm-1": {"(ζ, 0, 0)": {"ζ = 0": [0, 0, 0, 56, 56, 84, 131, 131, 138, 138, 145, 145, 148, 148, 154, 154, 157, 157, 160, 160, 160, 166, 166, 167, 167, 176, 179, 180, 180, 184, 255, 255, 257, 257, 275, 284, 286, 286, 290, 291, 294, 294, 297, 297, 302, 302, 305, 305, 308, 308, 315, 323, 331, 331, 334, 334, 342, 342, 345, 347, 347, 348, 350, 350, 352, 352, 355, 357, 362, 362, 362, 373, 376, 376, 392, 395, 397, 416], "ζ = 1/4*": [45, 55, 77, 80, 90, 102, 127, 129, 135, 139, 142, 144, 146, 153, 155, 157, 157, 159, 159, 161, 162, 164, 166, 174, 174, 178, 180, 182, 186, 188, 260, 263, 268, 272, 276, 287, 290, 290, 292, 293, 294, 298, 301, 301, 307, 309, 310, 312, 313, 315, 319, 323, 326, 326, 327, 330, 336, 338, 338, 339, 341, 342, 343, 344, 347, 349, 355, 357, 360, 362, 363, 372, 375, 378, 387, 393, 395, 404], "ζ = 1/2": [81, 93, 96, 101, 106, 107, 115, 120, 133, 137, 145, 147, 151, 153, 154, 155, 158, 163, 163, 164, 165, 169, 169, 172, 174, 178, 188, 190, 194, 195, 267, 272, 274, 281, 288, 290, 291, 294, 296, 297, 299, 302, 305, 306, 308, 310, 312, 312, 318, 318, 320, 320, 322, 324, 327, 328, 328, 330, 332, 332, 333, 336, 338, 338, 339, 344, 360, 360, 361, 362, 365, 371, 374, 379, 379, 381, 393, 394]}, "(ζ, ζ, 0)": {"ζ = 0": [0, 0, 0, 56, 56, 84, 131, 131, 138, 138, 145, 145, 148, 148, 154, 154, 157, 157, 160, 160, 160, 166, 166, 167, 167, 176, 179, 180, 180, 184, 255, 255, 257, 257, 275, 284, 286, 286, 290, 291, 294, 294, 297, 297, 302, 302, 305, 305, 308, 308, 315, 323, 331, 331, 334, 334, 342, 342, 345, 347, 347, 348, 350, 350, 352, 352, 355, 357, 362, 362, 362, 373, 376, 376, 392, 395, 397, 416], "ζ = 1/3*": [99, 100, 100, 115, 117, 117, 118, 118, 119, 126, 138, 138, 151, 151, 154, 154, 159, 159, 162, 168, 170, 170, 172, 172, 177, 182, 182, 192, 199, 199, 273, 278, 278, 283, 284, 284, 288, 288, 298, 299, 299, 306, 307, 308, 308, 311, 311, 315, 315, 317, 320, 323, 323, 325, 325, 325, 325, 331, 333, 333, 334, 335, 340, 340, 342, 342, 355, 360, 362, 364, 364, 372, 372, 374, 374, 381, 393, 393], "ζ = 1/2": [81, 93, 96, 101, 106, 107, 115, 120, 133, 137, 145, 147, 151, 153, 154, 155, 158, 163, 163, 164, 165, 169, 169, 172, 174, 178, 188, 190, 194, 195, 267, 272, 274, 281, 288, 290, 291, 294, 296, 297, 299, 302, 305, 306, 308, 310, 312, 312, 318, 318, 320, 320, 322, 324, 327, 328, 328, 330, 332, 332, 333, 336, 338, 338, 339, 344, 360, 360, 361, 362, 365, 371, 374, 379, 379, 381, 393, 394]}, "(0, 0, ζ)": {"ζ = 0": [0, 0, 0, 56, 56, 84, 131, 131, 138, 138, 145, 145, 148, 148, 154, 154, 157, 157, 160, 160, 160, 166, 166, 167, 167, 176, 179, 180, 180, 184, 255, 255, 257, 257, 275, 284, 286, 286, 290, 291, 294, 294, 297, 297, 302, 302, 305, 305, 308, 308, 315, 323, 331, 331, 334, 334, 342, 342, 345, 347, 347, 348, 350, 350, 352, 352, 355, 357, 362, 362, 362, 373, 376, 376, 392, 395, 397, 416], "ζ = 1/4*": [20, 20, 32, 51, 51, 78, 132, 132, 137, 137, 146, 146, 148, 148, 157, 157, 158, 159, 160, 163, 163, 165, 166, 166, 166, 173, 177, 177, 181, 183, 255, 255, 257, 257, 276, 282, 288, 288, 291, 291, 294, 294, 296, 296, 299, 299, 306, 306, 308, 308, 316, 322, 332, 332, 334, 334, 342, 342, 345, 345, 346, 348, 351, 351, 352, 352, 355, 357, 363, 365, 365, 371, 374, 374, 391, 396, 401, 414], "ζ = 1/2": [38, 38, 38, 38, 59, 59, 134, 134, 134, 134, 147, 147, 147, 147, 159, 159, 162, 162, 162, 162, 162, 162, 169, 169, 171, 171, 171, 171, 182, 182, 256, 256, 256, 256, 279, 279, 291, 291, 292, 292, 292, 292, 296, 296, 296, 296, 307, 307, 307, 307, 319, 319, 333, 333, 333, 333, 343, 343, 343, 343, 348, 348, 351, 351, 351, 351, 356, 356, 366, 366, 370, 370, 370, 370, 394, 394, 408, 408]}}, "density_of_states": {"bin_width_cm-1": 25, "percent_of_modes": [0, 0, 2, 3, 4, 8, 14, 7, 0, 0, 3, 12, 16, 15, 10, 6, 0]}, "mean_frequency_cm-1": 257, "mean_frequency_by_element_cm-1": {"Co": 157, "Nb": 204, "S": 297}, "debye_temperature_of_the_mean_frequency_K": 493, "widest_gap_cm-1": 55, "branch_groups": [{"branches": 30, "range_cm-1": [0, 200], "kinetic_energy_percent": {"Nb": 57, "S": 24, "Co": 19}}, {"branches": 48, "range_cm-1": [255, 415], "kinetic_energy_percent": {"S": 85, "Nb": 15}}], "zero_point_energy_meV_per_atom": 47.8, "vibrational_free_energy_meV_per_atom": {"50 K": 48, "100 K": 46, "200 K": 35, "298 K": 15, "600 K": -86, "1000 K": -279}, "vibrational_entropy_J_per_K_mol_atoms": {"50 K": 1.2, "100 K": 5.4, "200 K": 15.4, "298 K": 23.5, "600 K": 39.7, "1000 K": 52.2}, "isochoric_heat_capacity_J_per_K_mol_atoms": {"50 K": 3.1, "100 K": 9.9, "200 K": 18.6, "298 K": 21.7, "600 K": 24.1, "1000 K": 24.6}, "isochoric_specific_heat_at_298_K_J_per_g_K": 0.411, "mean_on_site_force_constant_N_per_m": {"Co": 91, "Nb": 276, "S": 177}, "rms_displacement_along_one_axis_at_298_K_Å": {"Co": 0.082, "Nb": 0.064, "S": 0.072}, "rms_displacement_along_one_axis_at_0_K_Å": {"Co": 0.044, "Nb": 0.034, "S": 0.045}, "rms_displacement_by_axis_at_298_K_Å": {"Co": {"c": 0.074, "perpendicular to c": 0.085}, "Nb": {"c": 0.07, "perpendicular to c": 0.061}, "S": {"c": 0.073, "perpendicular to c": 0.072}}}, "structure": {"cell": {"a": 6.693, "c": 11.975}, "sites": [["Co", "2a", 0, 0, 0], ["Nb", "2b", 0, 0, 0.25], ["Nb", "6h", 0.4929, 0.9858, 0.25], ["S", "4f", "1/3", "2/3", 0.1166], ["S", "12k", 0.1667, 0.3334, 0.621]], "relaxed_in": "r²SCAN", "starting_structure": "a calculated one from the Materials Project"}, "ground_state": {"method": "r²SCAN", "program": "dft", "energy_above_hull_meV_per_atom": 0, "magnetic_order": "antiferromagnetic"}, "notes_on_the_results": {"notes": ["The zone's boundary is listed only where a wave doubles the cell. The softest mode there has 57% of its kinetic energy on Nb and 37% on S, and moves the atoms mostly perpendicular to c.", "The forces are those of its calculated antiferromagnetic order at 0 K."]}, "run_times": {"this_property": ["r²SCAN single point, 43 runs (spin-polarised): from 92 s (26 atoms, 384 k-points) to 19 min (52 atoms, 192 k-points) on 16 vCPUs (AMD EPYC), summing to 6.6 h.", "phonopy, phonon spectrum and thermal properties from given force constants (26 atoms): 3 s on 4 vCPUs (AMD EPYC).", "phonopy, phonon density of states from given force constants (26 atoms): 2 s on 4 vCPUs (AMD EPYC).", "phonopy, phonon dispersion from given force constants (26 atoms): 2 s on 4 vCPUs (AMD EPYC).", "Together these used 106 vCPU-hours."]}}